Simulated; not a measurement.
{"formula": "La4Sb2AsN2", "space_group": "C2/m", "property": "Mössbauer parameters", "of": {"nucleus": "121Sb"}, "method": {"name": "r²SCAN+rVV10", "program": "dft", "known_error": "In our tests its isomer shifts missed 16 measured ones by 0.5 mm/s on average, and its quadrupole couplings missed 83 measured ones of various elements, three of them Sb's, by 10% in the median."}, "notes": ["The parameters are for atoms at rest. Velocities are for the γ ray of 37.13 keV. The coupling is eQVzz, for the ground level's tabulated quadrupole moment Q of −543 mb (Stone, IAEA, INDC(NDS)-0833, 2021).", "The isomer shift is against InSb, from the density at the nucleus by a straight line that is fitted to the measured shifts of 16 sites. In our tests that line put InSb itself at +0.47 mm/s, and not at zero. How well it ranks similar crystals hasn't been tested.", "Spin–orbit coupling is left out, which can move the gradients at and beside Sb. In our tests it moved some heavy elements' by next to nothing, and Bi's in Bi₂Se₃ by over half.", "Where the asymmetry is near 1, the signs and Vzz's axis say little."], "values": {"sites": {"Sb": {"isomer_shift_mm_per_s": -0.17, "quadrupole_coupling_mm_per_s": -12.79, "Vzz_1e21_V_per_m2": 29.2, "asymmetry": 0.82, "Vzz_axis": "towards a neighbouring Sb"}}}, "structure": {"cell": {"a": 16.325, "b": 4.251, "c": 9.034, "beta": 120.17}, "sites": [["La", "4i", 0.224, 0, 0.1351], ["La", "4i", 0.4786, 0, 0.2122], ["Sb", "4i", 0.0966, 0, 0.5615], ["As", "2a", 0, 0, 0], ["N", "4i", 0.3228, 0, 0.0175]], "relaxed_in": "r²SCAN+rVV10", "starting_structure": "a calculated one from the Alexandria database"}, "ground_state": {"method": "r²SCAN+rVV10", "program": "dft", "energy_above_hull_meV_per_atom": 60, "magnetic_order": "none"}, "notes_on_the_results": {"notes": ["By Löwdin's projections, Sb's valence shell holds 1.65 s and 3.66 p electrons, of which the p orbital along the axis of Vzz holds 0.99 electrons, and the two across it 1.33 each on average. These counts move charge from anions to cations, so they compare only between sites with like neighbours, and to about 0.03 electron. In our tests such counts followed large changes of a gradient, but not always those of about 10%. In a few test crystals an s electron was worth about −19 mm/s of shift, and a p electron +1."]}, "run_times": {"this_property": ["r²SCAN+rVV10 single point with electric field gradients, 2 runs (9 atoms): 26 s (756 k-points) and 36 s (1,620 k-points) on 16 vCPUs (AMD EPYC).", "r²SCAN+rVV10 single point (9 atoms, 360 k-points): 24 s on 16 vCPUs (AMD EPYC).", "Together these used 23 vCPU-minutes."]}}